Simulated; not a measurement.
{"formula": "Cs3AcNp2Te6", "space_group": "C2/m", "property": "a calculation that gave no result", "of": {"calculation": "a calculation of field gradients", "settings": {"element": "Cs", "spin_orbit": false}}, "method": {"name": "a calculation of field gradients, for the crystal as relaxed in r²SCAN+rVV10", "program": "dft"}, "notes": ["The remaining notes are on the crystal's structure and ground state.", "A partly filled 5f shell has several states in r²SCAN, and a calculation can end in one that is up to 0.1 eV per atom above the lowest, with another gap and another ranking of the magnetic orders.", "The ground state's moments on neptunium are the spins alone, without the orbital moments that spin–orbit coupling brings. The real moments on neptunium, and their order, may be quite different, or they may vanish.", "Spin–orbit coupling, which is left out, splits the 5f bands of neptunium, and may change the band gap markedly.", "With moments on an open 5f shell, the gap in r²SCAN+rVV10 was typically one to two thirds of HSE06's in our tests, both without spin–orbit coupling, which may narrow them.", "r²SCAN+rVV10 can choose the wrong magnetic order, or give one to a crystal that really has none."], "caution": "The crystal's structure or ground state is in some doubt; see the notes after the results.", "structure": {"cell": {"a": 8.148, "b": 14.143, "c": 9.285, "beta": 107.18}, "sites": [["Cs", "2a", 0, 0, 0], ["Cs", "4g", 0, 0.3374, 0], ["Ac", "2d", 0, 0.5, 0.5], ["Np", "4h", 0, 0.1673, 0.5], ["Te", "4i", 0.2193, 0, 0.6968], ["Te", "8j", 0.2394, 0.3274, 0.6992]], "relaxed_in": "r²SCAN+rVV10", "starting_structure": "a calculated one from the Alexandria database"}, "ground_state": {"method": "r²SCAN+rVV10", "program": "dft", "energy_above_hull_meV_per_atom": 0, "magnetic_order": "ferromagnetic", "kind_of_order_is_decided_in_this_method": false}, "notes_on_the_results": {"notes": ["The electrons settled in another state when they were calculated again.", "The remaining notes are on the crystal's structure and ground state.", "The magnetic order is undecided, since the states that were compared may fill their orbitals differently."]}, "run_times": {"this_calculation": ["r²SCAN+rVV10 single point with electric field gradients, 2 runs (12 atoms, 96 k-points, spin-polarised): 74 to 89 s each on 16 vCPUs (Intel Xeon)."]}}